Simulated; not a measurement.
{"material": "amorphous Ti₀.₉B₀.₁O₁.₁₉N₀.₅₁ on 4H-SiC", "family": "amorphous insulators on GaN and silicon carbide", "design": {"channel": "4H-SiC", "host": "Ti", "guest": "B", "share": 0.1, "nitrogen": 0.3}, "what": "one cell of amorphous Ti₀.₉B₀.₁O₁.₁₉N₀.₅₁", "formula": "Ti36B4N20O48", "method": "Quenched from the melt with the learned potential PET-MAD, which also gave the vibrations, and relaxed with its cell in r²SCAN (our DFT code). The gap with vibrations is from one snapshot, so its difference from the gap at rest is noisy. A gap is at Γ. It passes over one filled level for every 20 anions, and up to as many empty ones that are spread over fewer than ten atoms. The number of empty levels that are passed over is 0 in r²SCAN, 0 in HSE06, and in dielectric-dependent PBE0 0 at rest and 1 in the snapshot. So those four gaps may not all end on the same level. With no empty level passed over in each, and the same filled ones, the gaps would be 2.39, 3.34, 3.47 and 3.39 eV. Our DFT code is version 0.2.0, and VASP is version 6.6.1, in our patched build r10. PET-MAD gives forces in two ways, as the gradient of its energy and by a quicker direct prediction, which needn't agree with it. This cell was quenched with the gradient, and the glasses in the method's own check against measurements with the direct forces. The optical permittivity is from r²SCAN in VASP.", "check_against_measurements": {"summary": "Barriers for holes were compared with 18 photoemission values from three groups, mostly of simple oxides on GaN. A change of insulator within one group's values was 0.63 eV off, against 1.03 eV for predicting no change, but among the metal oxides alone it was hardly better than predicting no change. Barriers for electrons failed the same check (1.6 eV off, no better than no change), and oxynitrides, the interface's own dipole and the other properties are unchecked.", "properties": {"barrier for holes": {"bar": "missed, with an error in a change of 0.63 eV, where 0.5 was allowed and predicting no change gives 1.03", "least_change_taken_as_resolved": "0.65 eV"}}, "failed": {"barrier for electrons": "an error in a change of 1.63 eV, against a bar of 0.50 and 1.60 for predicting no change"}}, "known_limit": "Against 12 measured cases on GaN and SiC, ten of this method's conduction edges were within about 0.8 eV, as often high as low. MgO's was about 3 eV too low, and that of an oxide of Al and Ti 1.5 eV too high. So a change in the barrier for electrons between insulators was no better than predicting none.", "caveats": ["By our own rule, a cell is partly crystallised if its cations' strongest Bragg peak is over half a perfect crystal's. Glassy ones have 0.15 to 0.4 of it, and some lie between.", "The hybrid's gaps of these glasses can miss those of real films by about 2 eV either way. Silica's is 9.9 eV against a measured 8.9 (Afanas'ev and Stesmans, 2000), and MgO's barriers on GaN are 2.3 eV for holes and 0.1 for electrons, against a measured 1.2 and 2.8 (Supardan and colleagues, 2019)."], "quench_ps": 14.1, "partly_crystallised": false, "density_g_cm3": 3.52, "optical_permittivity_zz": 5.746, "gap_ev": {"r2scan": 2.389, "hse06": 3.339, "dielectric_dependent_pbe0": 3.469, "dielectric_dependent_pbe0_with_vibrations": 3.48}, "cations": {"B": {"anions_around": 3.0, "median_bond_angstrom": 1.438}, "Ti": {"anions_around": 5.5, "median_bond_angstrom": 1.962}}, "largest_force_left_ev_angstrom": 0.03, "structure_from_learned_potential": {"lattice_angstrom": [[10.938, 0.0, 0.0], [0.0, 10.938, 0.0], [0.0, 0.0, 10.938]], "sites_fractional": [["O", 0.6035, 0.9191, 0.5961], ["Ti", 0.1459, 0.8324, 0.2916], ["N", 0.4739, 0.0989, 0.6392], ["O", 0.6653, 0.324, 0.3054], ["Ti", 0.0904, 0.1984, 0.6142], ["Ti", 0.3067, 0.6327, 0.4055], ["N", 0.3836, 0.6404, 0.0621], ["O", 0.1564, 0.5068, 0.4083], ["Ti", 0.5536, 0.6026, 0.0711], ["O", 0.3914, 0.3518, 0.7378], ["O", 0.2523, 0.9464, 0.2239], ["Ti", 0.6876, 0.0948, 0.9225], ["Ti", 0.8899, 0.7786, 0.2955], ["O", 0.6518, 0.9507, 0.8527], ["O", 0.852, 0.6146, 0.2683], ["O", 0.2386, 0.3131, 0.4984], ["Ti", 0.3919, 0.7482, 0.9058], ["Ti", 0.5032, 0.3967, 0.2556], ["N", 0.6071, 0.5465, 0.2412], ["N", 0.8297, 0.8495, 0.1427], ["O", 0.066, 0.1283, 0.4637], ["O", 0.0045, 0.0942, 0.7029], ["O", 0.249, 0.1465, 0.6609], ["O", 0.9987, 0.9254, 0.3237], ["N", 0.6841, 0.6188, 0.4534], ["Ti", 0.3471, 0.0246, 0.7587], ["Ti", 0.9413, 0.7001, 0.6535], ["O", 0.962, 0.3385, 0.5795], ["N", 0.1336, 0.359, 0.7176], ["O", 0.0038, 0.9302, 0.0006], ["N", 0.1918, 0.5143, 0.136], ["O", 0.1935, 0.956, 0.8022], ["O", 0.6993, 0.216, 0.6392], ["Ti", 0.5794, 0.812, 0.7484], ["Ti", 0.9727, 0.2499, 0.9723], ["Ti", 0.8305, 0.2618, 0.2312], ["O", 0.9543, 0.5949, 0.0205], ["N", 0.5605, 0.7323, 0.9151], ["O", 0.3276, 0.5576, 0.5699], ["O", 0.9561, 0.1677, 0.138], ["Ti", 0.2415, 0.2756, 0.823], ["O", 0.7634, 0.2885, 0.0727], ["Ti", 0.4284, 0.2647, 0.9982], ["Ti", 0.5577, 0.2723, 0.7072], ["O", 0.3512, 0.5992, 0.8194], ["N", 0.8482, 0.2285, 0.4181], ["O", 0.5431, 0.6547, 0.6681], ["O", 0.6757, 0.5215, 0.9775], ["Ti", 0.3736, 0.1966, 0.515], ["B", 0.282, 0.6098, 0.1392], ["O", 0.1927, 0.7617, 0.4317], ["Ti", 0.6948, 0.5714, 0.6232], ["Ti", 0.1731, 0.4768, 0.5822], ["Ti", 0.596, 0.7059, 0.3267], ["N", 0.372, 0.4922, 0.3137], ["O", 0.6823, 0.0188, 0.0735], ["Ti", 0.9648, 0.4407, 0.7316], ["Ti", 0.94, 0.771, 0.0334], ["O", 0.4049, 0.2635, 0.3342], ["Ti", 0.0035, 0.5444, 0.1632], ["N", 0.882, 0.3545, 0.862], ["O", 0.9067, 0.4054, 0.25], ["Ti", 0.7597, 0.8508, 0.5256], ["Ti", 0.6651, 0.2361, 0.4721], ["O", 0.748, 0.7558, 0.6666], ["N", 0.7085, 0.8482, 0.3569], ["N", 0.2736, 0.3518, 0.9751], ["Ti", 0.675, 0.8381, 0.0088], ["Ti", 0.7233, 0.3741, 0.9332], ["O", 0.7722, 0.413, 0.5036], ["O", 0.4828, 0.9682, 0.2418], ["B", 0.5572, 0.0304, 0.5611], ["O", 0.8471, 0.992, 0.534], ["O", 0.6055, 0.4435, 0.7163], ["O", 0.1005, 0.1824, 0.9006], ["Ti", 0.2477, 0.3711, 0.3338], ["Ti", 0.7444, 0.5015, 0.3413], ["Ti", 0.0362, 0.9747, 0.8221], ["B", 0.1828, 0.4126, 0.0506], ["Ti", 0.3179, 0.1121, 0.2568], ["Ti", 0.8738, 0.0196, 0.0965], ["N", 0.5963, 0.2424, 0.8882], ["N", 0.4208, 0.864, 0.766], ["N", 0.5806, 0.7661, 0.1497], ["O", 0.3658, 0.8812, 0.0162], ["Ti", 0.4004, 0.8307, 0.164], ["O", 0.8033, 0.7672, 0.9337], ["N", 0.6001, 0.0781, 0.4414], ["Ti", 0.6395, 0.9924, 0.2915], ["N", 0.0327, 0.7273, 0.1979], ["N", 0.8457, 0.5579, 0.7002], ["O", 0.3638, 0.1447, 0.8741], ["O", 0.9055, 0.7556, 0.4887], ["B", 0.8668, 0.3283, 0.5003], ["O", 0.4154, 0.1619, 0.1179], ["O", 0.0597, 0.3781, 0.0499], ["O", 0.9825, 0.8308, 0.758], ["O", 0.201, 0.2291, 0.2441], ["Ti", 0.9265, 0.0637, 0.411], ["O", 0.8001, 0.0722, 0.2612], ["O", 0.2694, 0.7067, 0.226], ["Ti", 0.4325, 0.524, 0.7064], ["O", 0.3243, 0.0721, 0.4232], ["O", 0.8569, 0.095, 0.9322], ["O", 0.4438, 0.7314, 0.3853], ["O", 0.4929, 0.4005, 0.0902], ["O", 0.5184, 0.3115, 0.5285], ["N", 0.0693, 0.5844, 0.6577]]}, "structure_after_r2scan": {"lattice_angstrom": [[11.105, 0.1, 0.393], [0.1, 10.761, 0.026], [0.393, 0.026, 11.126]], "sites_fractional": [["O", 0.5941, 0.9153, 0.5945], ["Ti", 0.144, 0.8304, 0.2977], ["N", 0.4712, 0.1026, 0.6457], ["O", 0.6706, 0.3238, 0.3112], ["Ti", 0.0973, 0.2015, 0.6217], ["Ti", 0.3071, 0.6342, 0.4056], ["N", 0.3902, 0.6294, 0.0702], ["O", 0.1666, 0.5113, 0.4186], ["Ti", 0.5573, 0.5982, 0.0732], ["O", 0.3867, 0.3595, 0.7381], ["O", 0.2549, 0.9461, 0.2418], ["Ti", 0.6991, 0.089, 0.8932], ["Ti", 0.8897, 0.7799, 0.297], ["O", 0.6681, 0.9401, 0.83], ["O", 0.8379, 0.6245, 0.2565], ["O", 0.2437, 0.3133, 0.5025], ["Ti", 0.3944, 0.7488, 0.9169], ["Ti", 0.5119, 0.3908, 0.2559], ["N", 0.6133, 0.5429, 0.2349], ["N", 0.8378, 0.8636, 0.1498], ["O", 0.0826, 0.1145, 0.4798], ["O", 0.0042, 0.1006, 0.7106], ["O", 0.2511, 0.1536, 0.6704], ["O", 0.9965, 0.9302, 0.3275], ["N", 0.6746, 0.6116, 0.4492], ["Ti", 0.3426, 0.0258, 0.764], ["Ti", 0.9333, 0.6983, 0.6391], ["O", 0.9609, 0.3299, 0.5758], ["N", 0.1295, 0.3607, 0.7179], ["O", 0.997, 0.9248, 0.9801], ["N", 0.1935, 0.5086, 0.1466], ["O", 0.1896, 0.9501, 0.793], ["O", 0.6943, 0.2158, 0.6382], ["Ti", 0.5782, 0.8128, 0.7481], ["Ti", 0.9725, 0.2598, 0.9751], ["Ti", 0.8369, 0.2569, 0.2321], ["O", 0.9654, 0.5974, 0.024], ["N", 0.5611, 0.7311, 0.912], ["O", 0.3283, 0.5681, 0.5723], ["O", 0.9525, 0.1601, 0.1333], ["Ti", 0.239, 0.2821, 0.8247], ["O", 0.7785, 0.304, 0.078], ["Ti", 0.4241, 0.2604, 0.9986], ["Ti", 0.5518, 0.2744, 0.7125], ["O", 0.3456, 0.609, 0.824], ["N", 0.8626, 0.2192, 0.4107], ["O", 0.5387, 0.6613, 0.6653], ["O", 0.6703, 0.5209, 0.9648], ["Ti", 0.3792, 0.1956, 0.5176], ["B", 0.2833, 0.6032, 0.1462], ["O", 0.1881, 0.7653, 0.4351], ["Ti", 0.6894, 0.5714, 0.6146], ["Ti", 0.1807, 0.4796, 0.5888], ["Ti", 0.6, 0.7061, 0.3203], ["N", 0.3787, 0.4923, 0.3164], ["O", 0.6808, 0.0133, 0.0417], ["Ti", 0.9574, 0.4399, 0.7218], ["Ti", 0.9411, 0.7743, 0.0401], ["O", 0.4127, 0.2587, 0.3324], ["Ti", 0.0037, 0.5441, 0.1641], ["N", 0.8856, 0.3599, 0.8638], ["O", 0.9041, 0.4105, 0.2558], ["Ti", 0.7527, 0.8546, 0.5229], ["Ti", 0.6656, 0.2414, 0.4765], ["O", 0.7415, 0.7527, 0.6592], ["N", 0.7047, 0.8503, 0.3596], ["N", 0.2763, 0.3542, 0.9777], ["Ti", 0.6717, 0.8337, 0.997], ["Ti", 0.7266, 0.369, 0.9402], ["O", 0.7787, 0.4061, 0.4957], ["O", 0.4828, 0.973, 0.2446], ["B", 0.5527, 0.0315, 0.5655], ["O", 0.8439, 0.9884, 0.5429], ["O", 0.5935, 0.4465, 0.7051], ["O", 0.104, 0.1933, 0.9022], ["Ti", 0.2543, 0.3729, 0.3396], ["Ti", 0.745, 0.4975, 0.3344], ["Ti", 0.0319, 0.9644, 0.8097], ["B", 0.1842, 0.4107, 0.058], ["Ti", 0.3224, 0.1088, 0.2669], ["Ti", 0.8542, 0.0254, 0.0877], ["N", 0.6026, 0.2406, 0.8832], ["N", 0.4223, 0.8698, 0.7833], ["N", 0.5847, 0.7666, 0.1462], ["O", 0.3612, 0.8734, 0.0343], ["Ti", 0.4061, 0.8268, 0.1764], ["O", 0.8072, 0.7581, 0.9463], ["N", 0.5971, 0.0826, 0.4482], ["Ti", 0.6309, 0.9967, 0.3004], ["N", 0.0342, 0.7264, 0.203], ["N", 0.8387, 0.5524, 0.6834], ["O", 0.3619, 0.1483, 0.8743], ["O", 0.8989, 0.7504, 0.4768], ["B", 0.8744, 0.3207, 0.4939], ["O", 0.4021, 0.1547, 0.1145], ["O", 0.0617, 0.3801, 0.0573], ["O", 0.9744, 0.8301, 0.7374], ["O", 0.2045, 0.2281, 0.2629], ["Ti", 0.9473, 0.0608, 0.4316], ["O", 0.7612, 0.0898, 0.2351], ["O", 0.2668, 0.703, 0.2302], ["Ti", 0.4269, 0.5338, 0.7054], ["O", 0.331, 0.0704, 0.4338], ["O", 0.8598, 0.1057, 0.9239], ["O", 0.4427, 0.7366, 0.3657], ["O", 0.5005, 0.3846, 0.0954], ["O", 0.5197, 0.3136, 0.527], ["N", 0.0618, 0.5846, 0.6522]]}, "run_times": ["r²SCAN and HSE06 on the channel's crystal in our DFT code (8 atoms): 8 s on 16 vCPUs (Intel Xeon).", "melt and quench of the insulator on the channel with PET-MAD, 10 runs (286 atoms): 912 to 1,858 s each on 16 vCPUs (AMD EPYC, Intel Xeon).", "r²SCAN relaxation of the stack in our DFT code, 10 runs (382 atoms): 251 to 550 s each on 16 vCPUs (AMD EPYC, Intel Xeon).", "melt, quench and vibrations of the glass with PET-MAD, on its energy's gradient, 6 runs (108 atoms): 3,358 to 4,838 s each on 4 vCPUs (AMD EPYC).", "r²SCAN relaxation of the glass in our DFT code, 6 runs (108 atoms): 186 to 357 s each on 16 vCPUs (AMD EPYC, Intel Xeon).", "levels of the glass in our DFT code, once with HSE06 and twice with dielectric-dependent PBE0, 6 runs (108 atoms): 272 to 725 s each on 16 vCPUs (AMD EPYC, Intel Xeon)."]}